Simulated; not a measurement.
{"step": "Ta(NH3)I5* → Ta(NH2)(HI)I4*", "face": "ε-TaN(10-11)", "about": "Part of a network of reactions for the thermal atomic layer deposition of TaN on itself. The slab was cut from the crystal at rev-vdW-DF2's lattice (a = 5.210, c = 2.913 Å), and is 9.2 Å thick, with its lowest 58% of atoms held and N outermost. In rev-vdW-DF2 it had the lowest surface energy of 12 endings with the film's own formula, of 4 low-index faces that aren't polar, each in its smallest cell. In rev-vdW-DF2's tests of this slab with Cl, CO and an adatom, a finer k-mesh than the energies' moved an energy of adsorption by up to 0.02 eV (0.7%), a wider cell (where the site was the same) by 0.006 eV (0.3%), and more held layers by 0.03 eV (1.1%), where the percentages are of those energies' mean size. Vibrations are taken on a rigid slab, so by the reduced mass the stretch of a bond to one of its N, other than H's, can be a quarter or more too low. The film is taken to be this form of the crystal, though it may grow in another, or be amorphous.", "method": "Plane-wave PAW DFT in our DFT code. rev-vdW-DF2 made the structures and vibrations, from starts that learned potentials proposed, and r²SCAN+rVV10, optB88-vdW and RPBE are single points on those structures. optB88-vdW is close kin to rev-vdW-DF2, so their agreement shows little, and RPBE has no dispersion, so it binds large fragments too weakly. A star marks what is adsorbed. Each fragment is alone in its cell on a clean face, where a film that grows is crowded and rough. Energies are electronic, with no zero-point energy unless they say so. The slab is Ta48N48, with its lowest 56 atoms held, in a cell of 1.12 nm² by 27.5 Å, with a dipole correction. Its k-mesh is 2×2 shifted for structures and 3×3 shifted for energies, which are extrapolated from a Gaussian smearing of 0.2 eV. Each energy had a search for lower electronic states. rev-vdW-DF2's also tested for a magnet, and the other methods have spin only where it found one. Wavenumbers are with the slab held still, so by the reduced mass the stretch of a bond to one of its atoms is too low, by up to about half where that atom is much the lighter. Reactants and products are each at their lowest found, and apart, from runs that aren't among those timed here. Atoms count as bonded within 1.22 times the sum of their covalent radii plus 0.1 Å, and hollows of different stacking aren't told apart.", "search": "The learned potential PET-MAD began 36 scans and 80 guesses with the bonds half made, and refined the lowest. Another learned potential climbed from 32 copies of the lowest tops. DFT tried 2 of the lowest paths, and a lower one may exist. Moves between sites and conformers are taken to be faster than the step. One calculator jumped between all these structures, which is the likely cause of any warning on its trajectory's energy.", "known_errors": ["Against 15 barriers of small molecules on Ru, Rh, Ir and NiAl, derived from measurements (three are those of functionals that match molecular beams, one of them RPBE), the mean absolute error was 0.41 eV (46% of the mean size) in rev-vdW-DF2, 0.50 (55%) in r²SCAN+rVV10, 0.35 (39%) in optB88-vdW and 0.16 (18%) in RPBE. On average rev-vdW-DF2 put the 7 from the gas 0.56 eV (77%) too low, the 5 splittings on the surface 0.29 eV (31%) too low and the 3 recombinations 0.28 eV (22%) too high. In rev-vdW-DF2, 29 differences between them of over 0.2 eV (0.87 on average) were 58% off, and 86% had the right sign. So rev-vdW-DF2 missed our pass mark (0.2 eV and 25%, with differences under 50% off and 85% right in sign). RPBE met it. Trends between faces are barely tested. No measured case had a halogen, a precursor or a large ligand, or was on Mo or a silicide.", "In all 26 whole reactions that were checked against tabulated enthalpies (of metal halides, carbonyls and RuO₄), all four methods put the way from the gaseous precursor to the film too far uphill, by a mean 1.6 to 1.9 eV a molecule (47% to 57% of the mean size). Their spread doesn't show this error, and how it's shared among the steps is unknown.", "A random 162 steps were searched again on PET-MAD alone, about three times as hard and from another seed. In rev-vdW-DF2 its top was over 0.1 eV lower (about 14% of a typical barrier) in 24, and that much higher in 11. Only 10 of the lower ones were converged saddles that lead to the products, and those were at most 0.5 eV lower.", "As a test of the program alone, VASP made r²SCAN+rVV10 single points on the same structures for 1099 steps of smaller fragments without spin. Its barriers differed from our DFT code's by a mean 0.004 eV (0.6% of their mean size), and by at most 0.03."], "outcome": "On the lowest proposed path DFT couldn't converge this step's saddle, so the barrier is only an estimate, which may be too high or too low. The top is no stationary point: DFT relaxed it with its reacting coordinates held where PET-MAD's path was highest, and with springs on any other bond within the adsorbate that was about to part. Its distances from the slab were held too, as a first relaxation slid away from that point or was otherwise unsound. ", "reaction_energy_eV": {"rev-vdW-DF2": 1.38, "r²SCAN+rVV10": 1.51, "optB88-vdW": 1.36, "RPBE": 1.37, "range": "0.15 eV, 11% of their mean size (0.15 eV without RPBE)", "signs": "agree"}, "in_rev-vdW-DF2": {"apart": {"Ta(NH3)I5*": "I to 1 Ta; I to 2 Ta; I to 3 Ta", "Ta(NH2)(HI)I4*": "I to 2 Ta (×2); I to 1 Ta"}, "at_the_top": {"bonds_to_the_slab_Å": {"Ta1–Ta(s)": [3.2], "I2–Ta(s)": [2.86, 3.05], "I6–Ta(s)": [2.84, 3.17, 3.36]}, "own_bonds_Å": {"Ta1–I2": 2.95, "Ta1–I3": 2.87, "Ta1–I4": 2.73, "Ta1–I5": 2.75, "Ta1–I6": 2.92, "Ta1–N7": 2.27}, "bader_charge_e": -0.8, "bader_charges_e": {"Ta1": 1.44, "I2": -0.46, "I3": -0.5, "I4": -0.44, "I5": -0.46, "I6": -0.47, "N7": -1.08}, "work_function_eV": {"clean": 4.28, "with_it": 4.26}, "d_band_centre_of_the_bonded_atoms_when_clean_eV": 0.94, "moment_of_the_cell_μB": 0.25, "largest_move_of_a_slab_atom_Å": 0.13, "wavenumbers_cm-1": "225i 4 20 26 35 40 48 57 60 67 73 74 97 103 116 128 128 144 156 182 243 402 651 684 1246 1556 1590 3308 3390 3511", "structure_Å": "Ta1 0.00 0.00 2.64; I2 0.82 2.63 1.58; I3 -0.21 1.86 4.81; I4 -2.72 0.07 2.43; I5 2.62 -0.54 3.29; I6 -0.03 -2.72 1.59; N7 -0.48 -1.36 4.38; H8 -1.48 -1.34 4.57; H9 -0.20 -2.34 4.30; H10 -0.01 -0.97 5.21; Ta(s) 0.25 -0.77 -0.46; Ta(s) 1.58 1.73 -1.24; Ta(s) 0.27 4.45 -0.56; Ta(s) 1.58 -3.47 -1.26; Ta(s) -1.90 -3.44 -0.86"}}, "notes": ["Past the top further bonds part, to give Ta(NH2)I3* + HI* + I*, so the path doesn't end at the equation's products, and any backward rate follows only from detailed balance. ", "In rev-vdW-DF2, r²SCAN+rVV10, optB88-vdW, RPBE the top lies below the reactants or the products, so the barrier is only the rise to the higher of those."], "run_times": ["a search for a fragment's poses with the learned potential PET-MAD (106 atoms): 952 s on 16 vCPUs (Intel Xeon).", "a search for a step's saddles with the learned potential PET-MAD (106 atoms): 3,785 s on 16 vCPUs (AMD EPYC).", "rev-vdW-DF2 search for a saddle and its ends in our DFT code, with the learned potential PET-MAD choosing the steps (106 atoms): 25,974 s on 16 vCPUs (Intel Xeon).", "rev-vdW-DF2 relaxation of a slab in our DFT code (96 atoms): 72 s on 16 vCPUs (AMD EPYC).", "rev-vdW-DF2 single point on a slab in our DFT code, with a search for lower electronic states, 2 runs (96 atoms): 88 to 674 s each on 16 vCPUs (AMD EPYC, Intel Xeon).", "r²SCAN+rVV10 single point on a slab in our DFT code, with a search for lower electronic states (96 atoms): 280 s on 16 vCPUs (AMD EPYC).", "optB88-vdW single point on a slab in our DFT code, with a search for lower electronic states (96 atoms): 127 s on 16 vCPUs (Intel Xeon).", "RPBE single point on a slab in our DFT code, with a search for lower electronic states (96 atoms): 103 s on 16 vCPUs (Intel Xeon).", "searches for saddles and their ends with a learned potential, and not DFT (106 atoms): 37 s on one shared H100.", "rev-vdW-DF2 relaxation of a held top in our DFT code, with the learned potential PET-MAD choosing the steps (106 atoms): 435 s on 16 vCPUs (AMD EPYC).", "rev-vdW-DF2 single point on a slab in our DFT code, with a search for lower electronic states (106 atoms): 355 s on 32 vCPUs (AMD EPYC).", "r²SCAN+rVV10 single point on a slab in our DFT code, with a search for lower electronic states (106 atoms): 3,250 s on 32 vCPUs (Intel Xeon).", "optB88-vdW single point on a slab in our DFT code, with a search for lower electronic states (106 atoms): 551 s on 32 vCPUs (AMD EPYC).", "RPBE single point on a slab in our DFT code, with a search for lower electronic states (106 atoms): 1,184 s on 32 vCPUs (Intel Xeon).", "rev-vdW-DF2 force constants of an adsorbate by finite differences in our DFT code, 2 runs (106 atoms): 2,537 to 3,642 s each on 16 vCPUs (Intel Xeon)."]}